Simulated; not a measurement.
{"formula": "Zr2TiAg", "space_group": "P4/mmm", "property": "surface energy and work function", "of": {"face": "(1 0 0)", "termination": "half a plane of TiAg, with 2 Zr at 1.55 Å beneath it as cut"}, "method": {"name": "r²SCAN on a slab", "program": "dft", "known_error": "In our r²SCAN tests, work functions were 0.2 eV too low on average and up to 0.7 (37 faces of 16 crystals), and five elements' mean surface energies within 21% of measurement; compounds' are untested."}, "notes": ["The surface stress is rough: in our test on one face of a metal, it went from 0.8 to 1.9 N/m with the mesh and the thickness.", "The cut leaves half of one plane on each side, and a face that ends in a whole plane can have very different values.", "The slab is bare and stoichiometric. A learned potential (PET-OMat) chose its cut and starting positions, from which r²SCAN relaxed it. A reconstruction may have been missed, and no other thickness was tried."], "values": {"surface_energy_J_per_m2": 1.81, "work_function_eV": 3.65, "tensile_surface_stress_averaged_over_directions_N_per_m": 2.2, "outer_atoms_move_out_from_slab_middle_A": {"Ti": -0.21, "Ag": -0.15}}, "structure": {"cell": {"a": 3.105, "c": 8.33}, "sites": [["Zr", "2g", 0, 0, 0.2456], ["Ti", "1c", 0.5, 0.5, 0], ["Ag", "1d", 0.5, 0.5, 0.5]], "relaxed_in": "r²SCAN", "starting_structure": "a calculated one from the Alexandria database", "slab": {"atoms": 40, "thickness_A": 15.5, "surface_cell": {"a": 3.11, "b": 16.66, "gamma": 90.0}}}, "ground_state": {"method": "r²SCAN", "program": "dft", "energy_above_hull_meV_per_atom": 24, "magnetic_order": "none"}, "notes_on_the_results": {"notes": ["The cut breaks 15.5 Zr–Ag (3.05 Å), 15.5 Zr–Ti (3.00 Å), 7.7 Zr–Zr (3.11 Å), 3.9 Ag–Ag (3.11 Å) and 3.9 Ti–Ti (3.11 Å) bonds per nm², for the two new faces together.", "Another cut of this face gives 1.8 J/m², as the mean of its two sides."]}, "run_times": {"this_property": ["The learned potential PET-OMat, first guess at the structure, which DFT may not use (4 atoms): 10 s on 4 vCPUs (AMD EPYC).", "The learned potential PET-OMat, screening and relaxations of candidate slabs, 3 runs (at most 112 atoms): from 20 s (1 face) to 82 s (14 faces) on 16 vCPUs, summing to 2.2 min.", "r²SCAN relaxation in a fixed cell (8 atoms, 144 k-points, cell with vacuum, 4 steps): 34 s on 4 vCPUs (Intel Xeon).", "r²SCAN relaxation in a fixed cell, 4 runs (cell with vacuum): from 42 s (20 atoms, 60 k-points, 6 steps) to 1.8 min (40 atoms, 36 k-points, 5 steps) on 16 vCPUs, summing to 4.9 min.", "r²SCAN single point, 5 runs: from 19 s (4 atoms, 2,592 k-points) to 50 s (8 atoms, 1,512 k-points) on 4 vCPUs (Intel Xeon), summing to 2.8 min.", "r²SCAN single point, 5 runs: from 15 s (8 atoms, 1,656 k-points) to 2.6 min (40 atoms, 72 k-points, cell with vacuum) on 16 vCPUs, summing to 6.3 min.", "Together these used 3.8 vCPU-hours.", "These runs were for 5 cuts of its faces together."]}}